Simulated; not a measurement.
{"formula": "Y3Cu2Ga3", "space_group": "Cmcm", "property": "plasma frequency and Fermi velocity", "method": {"name": "r²SCAN", "program": "The DFT code and BoltzTraP2 26.3.1", "known_error": "In our tests on 28 metals, its plasma frequencies missed the measured ones by 13% in the median and were mostly too high, most of all in the magnets Fe and FeSn, at 1.7 and 2.6 times the measured."}, "notes": ["BoltzTraP2 interpolated the bands from 836 irreducible k-points. The sums over the Fermi surface are at 300 K, without spin–orbit coupling. The plasma frequency is Drude's, unscreened. All electrons are taken to have one mean free path λ, which isn't calculated. Correlations that make electrons heavier are left out."], "structure": {"cell": {"a": 4.3, "b": 10.325, "c": 14.449}, "sites": [["Y", "4c", 0, 0.1266, 0.25], ["Y", "8f", 0, 0.4024, 0.1067], ["Cu", "8f", 0, 0.3013, 0.6004], ["Ga", "4c", 0, 0.8331, 0.25], ["Ga", "8f", 0, 0.1154, 0.0395]], "relaxed_in": "r²SCAN", "starting_structure": "a calculated one from the Alexandria database"}, "values": {"plasma_frequency_eV": 3.14, "rms_fermi_velocity_1e5_m_per_s": 3.83, "resistivity_times_mean_free_path_1e-16_ohm_m2": 20.6, "lowest_plasma_frequency_eV": 2.4, "highest_plasma_frequency_eV": 4.11, "resistivity_times_mean_free_path_along_best_axis_1e-16_ohm_m2": 12.4, "resistivity_times_mean_free_path_along_worst_axis_1e-16_ohm_m2": 35.6}, "ground_state": {"method": "r²SCAN", "program": "dft", "energy_above_hull_meV_per_atom": 17, "magnetic_order": "none"}, "notes_on_the_results": {"notes": ["The plasma frequency is 4.11 eV along a, 2.62 along b and 2.40 along c, with a root mean square of 3.14. On their own k-mesh, these sums have 0.51 states per eV and atom at the Fermi level.", "The resistivity times λ is 12.4 × 10⁻¹⁶ Ω m² along a, 27.3 along b and 35.6 along c, with a harmonic mean of 20.6."]}, "run_times": {"this_property": ["r²SCAN single point with band energies, 7 runs (16 atoms, 160 k-points): from 16 s (bands at 60 k-points) to 63 s (bands at 836 k-points) on 16 vCPUs (AMD EPYC), summing to 4.6 min.", "BoltzTraP2, band interpolation and Boltzmann transport, 4 runs (16 atoms, 10 bands): from 3 s (60 irreducible k-points) to 7 s (836 irreducible k-points) on 4 vCPUs (AMD EPYC), summing to 18 s.", "Together these used 75 vCPU-minutes."]}}